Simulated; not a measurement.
{"formula": "LiBa4Ga5Se12", "space_group": "P-42_1c", "property": "an insulator's band gap by Slater's half-occupation idea, a semilocal stand-in for GW", "method": {"name": "the DFT-1/2 method, starting from the crystal as relaxed in r²SCAN+rVV10", "program": "VASP 6.6.1; Quantum ESPRESSO 7.5 for the free atoms' tabulated potentials", "run_in": "PBEsol-1/2", "in_general": "Ferreira, Marques and Teles's method (2008) adds to PBEsol the change in an atom's potential on losing half an electron, cut off to give the widest gap. It is self-consistent, without spin–orbit coupling. Against Tran and Blaha's measured gaps (2017), ours average 0.3 eV too wide for 32 semiconductors (at worst 1.0), and too narrow for five wide-gap oxides (0.5), seven wide-gap halides (1.0), and copper(I) oxide and halides (0.9). Quantum ESPRESSO's atomic code gives that change in the potential, and VASP the levels. Our own scripts trim the change, add it to the PAW data, choose the shells and radii, and find the band edges.", "caveats": ["Its base functional and its rule for d shells were kept here partly because the alternatives overshot measured gaps further, and this crystal may have been among those compared."]}, "structure": {"cell": {"a": 13.612, "c": 6.525}, "sites": [["Li", "2a", 0, 0, 0], ["Ba", "8e", 0.0209, 0.3062, 0.0498], ["Ga", "2b", 0, 0, 0.5], ["Ga", "8e", 0.1431, 0.7557, 0.5527], ["Se", "8e", 0.0136, 0.6418, 0.5485], ["Se", "8e", 0.095, 0.9032, 0.7355], ["Se", "8e", 0.197, 0.7938, 0.2099]], "relaxed_in": "r²SCAN+rVV10", "starting_structure": "a measured one from the Crystallography Open Database"}, "values": {"band_gap_in_PBEsol-1/2_in_eV": 2.84, "excess_of_the_least_direct_gap_over_the_band_gap_in_PBEsol-1/2_in_eV": 0}, "notes_on_the_results": {"notes": ["Band gap in PBEsol-1/2, by VASP, on the structure that r²SCAN+rVV10 gave: 2.84 eV, direct, at Γ.", "In plain PBEsol, the valence top's projection on the atoms' orbitals is 93% Se p. Half an electron was taken from Se 4p.", "The radius was scanned on a coarser k-mesh, where plain PBEsol gives a gap of 1.85 eV. With Se 4p's potential cut off at 1.66, 1.94 and 2.27 Å, the gap is 2.66, 2.85 and 2.68 eV, so 1.95 Å was taken, at the peak of a curve through those.", "With the correction, the projection is 96% Se p at the valence top, and 45% Ga s, 25% Se p and 23% Se s at the conduction bottom.", "Band gap in r²SCAN+rVV10 itself, by our DFT code in the ground state: 2.43 eV, direct, at Γ."]}, "run_times": {"this_calculation": ["VASP, PBEsol-1/2 ground state and band-edge search, with the coarser runs that choose the correction (44 atoms, 8 k-points): 41 min on 60 vCPUs (AMD EPYC)."]}}